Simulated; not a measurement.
{"formula": "Y3Rh", "space_group": "Pnma", "property": "surface energy and work function", "of": {"face": "(0 0 1)", "termination": "Rh, with Y at 0.54 Å beneath it as cut"}, "method": {"name": "r²SCAN on a slab", "program": "dft", "known_error": "In our r²SCAN tests on four faces of Fe and Ni, work functions were 0.25 to 1.0 eV too low, and Fe's mean surface energy matched measurement; other magnets' are untested."}, "notes": ["The slab was started in the crystal's magnetic order, and no other was tried at the face.", "The surface stress is rough: in our test on one face of a metal, it went from 0.8 to 1.9 N/m with the mesh and the thickness.", "The cut breaks 14.6 Y–Y (3.55 to 3.59 Å) and 11.7 Y–Rh (2.74 to 3.39 Å) bonds per nm², for the two new faces together.", "The slab is bare and stoichiometric. A learned potential (PET-OMat) chose its cut and starting positions, from which r²SCAN relaxed it. A reconstruction may have been missed, and no other thickness was tried."], "caution": "The crystal's structure or ground state is in some doubt; see the notes after the results.", "values": {"surface_energy_J_per_m2": 1.17, "work_function_eV": 3.26, "tensile_surface_stress_averaged_over_directions_N_per_m": -0.2, "outer_atoms_move_out_from_slab_middle_A": {"Rh": -0.48}}, "structure": {"cell": {"a": 7.149, "b": 9.6, "c": 6.356}, "sites": [["Y", "4c", 0.0392, 0.25, 0.1407], ["Y", "8d", 0.1726, 0.0652, 0.6749], ["Rh", "4c", 0.3807, 0.25, 0.9435]], "relaxed_in": "r²SCAN", "starting_structure": "a calculated one from the Materials Project", "slab": {"atoms": 32, "thickness_A": 12.7, "surface_cell": {"a": 7.15, "b": 9.6, "gamma": 90.0}}}, "ground_state": {"method": "r²SCAN", "program": "dft", "energy_above_hull_meV_per_atom": 0, "magnetic_order": "ferromagnetic"}, "notes_on_the_results": {"notes": ["The remaining notes are on the crystal's structure and ground state.", "DFT often gives a metal weak moments that the real one lacks, so this one's may not be real."]}, "run_times": {"this_property": ["The learned potential PET-OMat, first guess at the structure, which DFT may not use (16 atoms): 14 s on 4 vCPUs (AMD EPYC).", "The learned potential PET-OMat, screening and relaxations of candidate slabs, 3 runs (at most 96 atoms): from 50 s (1 face) to 4.1 min (14 faces) on 16 vCPUs (AMD EPYC), summing to 6.0 min.", "r²SCAN relaxation in a fixed cell, 3 runs (32 atoms, spin-polarised, cell with vacuum): from 3.2 min to 5.5 min (both of those: 24 k-points, 6 steps) on 16 vCPUs (AMD EPYC), summing to 12 min.", "r²SCAN single point, 6 runs (spin-polarised): from 56 s (16 atoms, 504 k-points) to 6.0 min (32 atoms, 54 k-points, cell with vacuum) on 16 vCPUs, summing to 18 min.", "Together these used 9.8 vCPU-hours.", "These runs were for 3 cuts of its faces together."]}}